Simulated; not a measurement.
{"formula": "C12H10MgO5S", "space_group": "C2/c", "property": "Bader charges", "method": {"name": "r²SCAN+rVV10, with Bader's analysis of the density", "program": "our DFT code", "known_error": "In our tests on over 100 crystals, our DFT code's and VASP's mean charges of an element differed by 0.01 e in the median, and by about 0.3 e at most, in perchlorates, where our DFT code's match a calculation with all the electrons."}, "notes": ["Sites are numbered by element in the order of the structure's list, and are given only where an element's atoms differ by 0.05 e or more.", "A Bader charge is not an oxidation state: in a salt it's usually smaller, and in an alloy it also counts how the atoms share the space.", "Our own script averages the atoms' charges, and gives any maximum of the density on a bond between two like atoms of a non-metal or metalloid to those atoms.", "The remaining notes are on the crystal's structure and ground state.", "The gap in r²SCAN+rVV10 is typically 20 to 30% too narrow, by our tests."], "values": {"mean_charges_e": {"Mg": 1.77, "H": 0.18, "C": 0.06, "O": -1.39, "S": 2.61}, "charges_of_unlike_sites_e": {"H1": 0.65, "H2": 0.06, "H3": 0.06, "H4": 0.09, "H5": 0.06, "C1": -0.22, "C2": -0.02, "C3": 0.66, "C4": -0.02, "C5": -0.01, "C6": -0.03, "O1": -1.33, "O2": -1.4, "O3": -1.41}, "mean_basin_volumes_Å3": {"Mg": 4.9, "H": 5.6, "C": 11.1, "O": 17.0, "S": 7.0}}, "structure": {"cell": {"a": 12.557, "b": 18.567, "c": 5.943, "beta": 113.77}, "sites": [["Mg", "4e", 0, 0.0246, 0.25], ["H", "8f", 0.0173, 0.1642, 0.1398], ["H", "8f", 0.0685, 0.3651, 0.4327], ["H", "8f", 0.1364, 0.1075, 0.7157], ["H", "8f", 0.1946, 0.3123, 0.1996], ["H", "8f", 0.2361, 0.4464, 0.5176], ["C", "8f", 0.1206, 0.335, 0.8118], ["C", "8f", 0.1325, 0.3721, 0.6192], ["C", "8f", 0.1893, 0.0739, 0.0919], ["C", "8f", 0.2024, 0.1124, 0.9011], ["C", "8f", 0.2033, 0.3427, 0.0522], ["C", "8f", 0.2264, 0.4174, 0.6665], ["O", "4e", 0, 0.1319, 0.25], ["O", "8f", 0.0213, 0.2396, 0.9747], ["O", "8f", 0.0985, 0.0308, 0.0469], ["S", "4e", 0, 0.721, 0.25]], "relaxed_in": "r²SCAN+rVV10", "starting_structure": "a measured one from the Crystallography Open Database"}, "ground_state": {"method": "r²SCAN+rVV10", "program": "our DFT code", "energy_above_hull_meV_per_atom": 212, "magnetic_order": "none"}, "notes_on_the_results": {"notes": ["The basins leave out 10% of the cell, where the density is under 0.001 electrons per bohr³."]}, "run_times": {"this_property": ["Our DFT code, r²SCAN+rVV10 single point with Bader charges (58 atoms, 72 k-points): 37 s on 16 vCPUs (AMD EPYC)."]}}